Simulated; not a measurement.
{"step": "Ni(PF3)2* → Ni(PF3)* + PF3*", "face": "Ni₂Al₃(10-11)", "about": "Part of a network of reactions for the thermal atomic layer deposition of Ni2Al3 on itself. The slab was cut from the crystal at rev-vdW-DF2's lattice (a = 4.023, c = 4.895 Å), and is 8.5 Å thick, with its lowest 56% of atoms held and Al outermost. In rev-vdW-DF2 it had the lowest surface energy of 27 endings of 9 low-index faces that aren't polar, each in its smallest cell, at chemical potentials midway between those of the film's equilibria with its two neighbouring solids. In rev-vdW-DF2's tests of this slab with Cl, CO and an adatom, a finer k-mesh than the energies' moved an energy of adsorption by up to 0.01 eV (0.9%), a wider cell (where the site was the same) by 0.01 eV (0.9%), and more held layers by 0.04 eV (2.9%), where the percentages are of those energies' mean size.", "method": "Plane-wave PAW DFT in our DFT code. rev-vdW-DF2 made the structures and vibrations, from starts that learned potentials proposed, and r²SCAN+rVV10, optB88-vdW and RPBE are single points on those structures. optB88-vdW is close kin to rev-vdW-DF2, so their agreement shows little, and RPBE has no dispersion, so it binds large fragments too weakly. A star marks what is adsorbed. Each fragment is alone in its cell on a clean face, where a film that grows is crowded and rough. Energies are electronic, with no zero-point energy unless they say so. The slab is Al60Ni30, with its lowest 50 atoms held, in a cell of 1.21 nm² by 25 Å, with a dipole correction. Its k-mesh is 2×2 shifted for structures and 3×3 for energies, which are extrapolated from a Gaussian smearing of 0.2 eV. Each energy had a search for lower electronic states. rev-vdW-DF2's also tested for a magnet, and the other methods have spin only where it found one. Wavenumbers are with the slab held still, so by the reduced mass the stretch of a bond to one of its atoms is too low, by up to about half where that atom is much the lighter. Reactants and products are each at their lowest found, and apart, from runs that aren't among those timed here. Atoms count as bonded within 1.22 times the sum of their covalent radii plus 0.1 Å, and hollows of different stacking aren't told apart.", "search": "The learned potential PET-MAD began 36 scans and 80 guesses with the bonds half made, and refined the lowest, which it also tried at 24 other places. Another learned potential climbed from 32 copies of the lowest tops. DFT tried 4 of the lowest paths, and a lower one may exist. Moves between sites and conformers are taken to be faster than the step. One calculator jumped between all these structures, which is the likely cause of any warning on its trajectory's energy.", "known_errors": ["Against 15 barriers of small molecules on Ru, Rh, Ir and NiAl, derived from measurements (three are those of functionals that match molecular beams, one of them RPBE), the mean absolute error was 0.41 eV (46% of the mean size) in rev-vdW-DF2, 0.50 (55%) in r²SCAN+rVV10, 0.35 (39%) in optB88-vdW and 0.16 (18%) in RPBE. On average rev-vdW-DF2 put the 7 from the gas 0.56 eV (77%) too low, the 5 splittings on the surface 0.29 eV (31%) too low and the 3 recombinations 0.28 eV (22%) too high. In rev-vdW-DF2, 29 differences between them of over 0.2 eV (0.87 on average) were 58% off, and 86% had the right sign. So rev-vdW-DF2 missed our pass mark (0.2 eV and 25%, with differences under 50% off and 85% right in sign). RPBE met it. Trends between faces are barely tested. No measured case had a halogen, a precursor or a large ligand, or was on Mo or a silicide.", "In all 26 whole reactions that were checked against tabulated enthalpies (of metal halides, carbonyls and RuO₄), all four methods put the way from the gaseous precursor to the film too far uphill, by a mean 1.6 to 1.9 eV a molecule (47% to 57% of the mean size). Their spread doesn't show this error, and how it's shared among the steps is unknown.", "A random 162 steps were searched again on PET-MAD alone, about three times as hard and from another seed. In rev-vdW-DF2 its top was over 0.1 eV lower (about 14% of a typical barrier) in 24, and that much higher in 11. Only 10 of the lower ones were converged saddles that lead to the products, and those were at most 0.5 eV lower.", "As a test of the program alone, VASP made r²SCAN+rVV10 single points on the same structures for 1099 steps of smaller fragments without spin. Its barriers differed from our DFT code's by a mean 0.004 eV (0.6% of their mean size), and by at most 0.03."], "outcome": "The top is a saddle that was converged on DFT's forces, with a negative curvature along its mode. DFT relaxations from its two sides gave the structures before and after it. Those could stop at 0.05 eV/Å, so either may be a shelf and no true minimum.", "top_above_the_reactants_eV": {"rev-vdW-DF2": 1.09, "r²SCAN+rVV10": 1.28, "optB88-vdW": 1.08, "RPBE": 1.17, "range": "0.20 eV, 17% of their mean size (0.20 eV without RPBE)"}, "reaction_energy_eV": {"rev-vdW-DF2": -0.39, "r²SCAN+rVV10": -0.04, "optB88-vdW": -0.48, "RPBE": -0.28, "range": "0.44 eV, 148% of their mean size (0.44 eV without RPBE)", "signs": "agree"}, "rates": {"about": "By transition-state theory, at kT/h over the highest in free energy of the top and the two sides, with no tunnelling, diffusion or count of equivalent paths. Where two fragments meet, a constant is per site, and is to be multiplied by both coverages. The adsorbate's atoms vibrate harmonically on a rigid slab, with imaginary modes and those under 50 cm⁻¹ raised to that, which understates the entropy of what is loosely bound.", "°C": [200, 300, 400], "forward": {"rev-vdW-DF2_zero_point_change_to_the_top_eV": -0.03, "rev-vdW-DF2_prefactor_over_the_top_at_300_°C_per_s": "4.6e+12", "log10_rate_constant_per_s": {"rev-vdW-DF2": [1.4, 3.4, 4.8], "r²SCAN+rVV10": [-0.7, 1.7, 3.4], "optB88-vdW": [1.4, 3.4, 4.8], "RPBE": [0.4, 2.6, 4.1], "range": [2.1, 1.7, 1.4], "range_without_RPBE": [2.1, 1.7, 1.4]}}, "backward": {"rev-vdW-DF2_zero_point_change_to_the_top_eV": 0.04, "rev-vdW-DF2_prefactor_over_the_top_at_300_°C_per_s": "3.7e+12", "log10_rate_constant_per_s": {"rev-vdW-DF2": [-3.5, -0.7, 1.2], "r²SCAN+rVV10": [-1.9, 0.6, 2.4], "optB88-vdW": [-4.4, -1.5, 0.6], "RPBE": [-3.2, -0.5, 1.4], "range": [2.5, 2.1, 1.8], "range_without_RPBE": [2.5, 2.1, 1.8]}}}, "in_rev-vdW-DF2": {"apart": {"Ni(PF3)2*": "Ni to 4 Al", "Ni(PF3)*": "Ni to 4 Al and 1 Ni", "PF3*": "F to 1 Al (×2); P to 3 Al"}, "along_the_path": {"before": {"eV_against_the_top_on_the_structures_mesh": -0.62, "parting_Ni1–P3_Å": 2.07, "bonded": "Ni to 4 Al and 1 Ni"}, "top": {"eV_against_the_top_on_the_structures_mesh": 0.0, "parting_Ni1–P3_Å": 2.61, "bonded": "Ni to 4 Al and 1 Ni; P to 1 Al"}, "after": {"eV_against_the_top_on_the_structures_mesh": -0.24, "parting_Ni1–P3_Å": 4.49, "bonded": "Ni to 4 Al and 1 Ni; P to 1 Al"}}, "at_the_top": {"bonds_to_the_slab_Å": {"Ni1–Al(s)": [2.37, 2.37, 2.42, 2.46], "Ni1–Ni(s)": [2.57], "P3–Al(s)": [2.43]}, "own_bonds_Å": {"Ni1–P3": 2.61, "F2–P3": 1.58, "P3–F4": 1.63, "P3–F5": 1.59, "Ni1–P7": 2.05, "F6–P7": 1.58, "P7–F8": 1.6, "P7–F9": 1.58}, "bader_charge_e": -2.05, "bader_charges_e": {"Ni1": -1.44, "F2": -0.81, "P3": 1.92, "F4": -0.81, "F5": -0.8, "F6": -0.79, "P7": 2.29, "F8": -0.82, "F9": -0.8}, "work_function_eV": {"clean": 3.87, "with_it": 4.66}, "d_band_centre_of_the_bonded_atoms_when_clean_eV": -2.17, "largest_move_of_a_slab_atom_Å": 0.19, "wavenumbers_cm-1": "47i 26 28 33 60 73 96 113 125 144 155 163 201 223 298 325 337 345 349 457 496 669 761 766 801 810 827", "structure_Å": "Ni1 0.00 0.00 1.27; F2 0.79 -2.56 3.08; P3 1.79 -1.52 2.41; F4 3.13 -2.31 2.89; F5 1.91 -0.44 3.57; F6 -1.07 -0.62 4.19; P7 -1.12 0.36 2.95; F8 -2.71 0.45 2.86; F9 -0.89 1.70 3.77; Ni(s) 0.10 -0.04 -1.30; Al(s) 1.20 1.75 0.11; Al(s) -0.98 -1.83 0.12; Al(s) 1.94 -0.91 0.06; Al(s) -1.49 1.34 0.00"}}, "run_times": ["a search for a fragment's poses with the learned potential PET-MAD (99 atoms): 1,321 s on 16 vCPUs (Intel Xeon).", "a search for a step's saddles with the learned potential PET-MAD (99 atoms): 7,038 s on 16 vCPUs (Intel Xeon).", "rev-vdW-DF2 search for a saddle and its ends in our DFT code, with the learned potential PET-MAD choosing the steps, 2 runs (99 atoms): 643 to 2,800 s each on 16 vCPUs (AMD EPYC, Intel Xeon).", "rev-vdW-DF2 relaxation of a slab in our DFT code (90 atoms): 31 s on 16 vCPUs (AMD EPYC).", "rev-vdW-DF2 single point on a slab in our DFT code, with a search for lower electronic states, 3 runs (90 to 99 atoms): 43 to 650 s each on 16 vCPUs (Intel Xeon).", "r²SCAN+rVV10 single point on a slab in our DFT code, with a search for lower electronic states, 2 runs (90 to 99 atoms): 135 to 184 s each on 16 vCPUs (AMD EPYC).", "optB88-vdW single point on a slab in our DFT code, with a search for lower electronic states, 2 runs (90 to 99 atoms): 32 to 142 s each on 16 vCPUs (AMD EPYC, Intel Xeon).", "RPBE single point on a slab in our DFT code, with a search for lower electronic states, 2 runs (90 to 99 atoms): 42 to 51 s each on 16 vCPUs (AMD EPYC).", "searches for saddles and their ends with a learned potential, and not DFT (99 atoms): 48 s on one shared H100.", "rev-vdW-DF2 force constants of an adsorbate by finite differences in our DFT code, 2 runs (99 atoms): 339 to 447 s each on 16 vCPUs (AMD EPYC)."]}